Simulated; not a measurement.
{"formula": "Tm2RuB6", "space_group": "Pbam", "property": "electric field gradients and quadrupole couplings", "method": {"name": "r²SCAN", "program": "our DFT code", "known_error": "In our tests on 74 crystals, 83 quadrupole couplings of various elements lay typically 10% from the measured ones, and within 25% four times in five, though small ones can be far off."}, "notes": ["The gradients are for atoms at rest. Vzz is the tensor's principal value of largest size. A coupling is the size of eQVzz/h, for the isotope's tabulated quadrupole moment Q (Stone, IAEA, INDC(NDS)-0833, 2021). A site's number counts its element's sites in the structure's order.", "In our tests on five metals of lanthanides with 4f in the core, each relaxed in both codes, our DFT code's and VASP's gradients at atoms other than the lanthanide and Pt differed by up to a quarter, and small ones and their asymmetries by more.", "Any hyperfine field from the 4f moments of Tm is left out.", "The remaining notes are on the crystal's structure and ground state.", "Tm is calculated as trivalent, with its 4f electrons held in the core, so their moment and levels are left out. Its PAW file is pslibrary's, regenerated with an added f projector that was set by agreement with VASP."], "caution": "Some of these results are doubtful; see the notes after them.", "values": {"sites": {"Tm1": {"Vzz_1e21_V_per_m2": null}, "Tm2": {"Vzz_1e21_V_per_m2": null}, "Ru": {"Vzz_1e21_V_per_m2": -3.13, "asymmetry": 0.09, "isotope": "101Ru", "quadrupole_coupling_size_MHz": 34.9, "highest_NQR_line_MHz": 10.4}, "B1": {"Vzz_1e21_V_per_m2": 0.52, "asymmetry": 0.19, "Vzz_axis": "along c", "isotope": "11B", "quadrupole_coupling_size_MHz": 0.513, "highest_NQR_line_MHz": 0.258}, "B2": {"Vzz_1e21_V_per_m2": 0.8, "asymmetry": 0.52, "Vzz_axis": "along c", "isotope": "11B", "quadrupole_coupling_size_MHz": 0.789, "highest_NQR_line_MHz": 0.412}, "B3": {"Vzz_1e21_V_per_m2": 0.84, "asymmetry": 0.11, "Vzz_axis": "at 65° to its shortest bond (to B)", "isotope": "11B", "quadrupole_coupling_size_MHz": 0.822, "highest_NQR_line_MHz": 0.412}, "B4": {"Vzz_1e21_V_per_m2": 1.03, "asymmetry": 0.52, "Vzz_axis": "along c", "isotope": "11B", "quadrupole_coupling_size_MHz": 1.01, "highest_NQR_line_MHz": 0.526}, "B5": {"Vzz_1e21_V_per_m2": 0.77, "asymmetry": 0.87, "Vzz_axis": "along c", "isotope": "11B", "quadrupole_coupling_size_MHz": 0.754, "highest_NQR_line_MHz": 0.422}, "B6": {"Vzz_1e21_V_per_m2": 0.69, "asymmetry": 0.37, "Vzz_axis": "along c", "isotope": "11B", "quadrupole_coupling_size_MHz": 0.68, "highest_NQR_line_MHz": 0.347}}}, "structure": {"cell": {"a": 9.039, "b": 11.399, "c": 3.607}, "sites": [["Tm", "4g", 0.0562, 0.1272, 0], ["Tm", "4g", 0.1786, 0.4143, 0], ["Ru", "4g", 0.1377, 0.679, 0], ["B", "4h", 0.0176, 0.2871, 0.5], ["B", "4h", 0.0535, 0.5667, 0.5], ["B", "4h", 0.1086, 0.97, 0.5], ["B", "4h", 0.1314, 0.8152, 0.5], ["B", "4h", 0.2088, 0.2341, 0.5], ["B", "4h", 0.2482, 0.5798, 0.5]], "relaxed_in": "r²SCAN", "starting_structure": "a calculated one from the Materials Project"}, "ground_state": {"method": "r²SCAN", "program": "our DFT code", "energy_above_hull_meV_per_atom": 0, "magnetic_order_without_4f_moments": "none"}, "notes_on_the_results": {"notes": ["In 10²¹ V/m², Vzz comes out as −4.12 (asymmetry 0.41) at Tm1 and −6.6 (asymmetry 0.40) at Tm2. That isn't given as a value, since the 4f electrons are frozen as a round shell, which leaves out their own gradient.", "By Löwdin's projections, B2's p orbital along the axis of Vzz holds 0.84 electrons, and the two across it 0.86 each on average; B3's p orbital along the axis of Vzz holds 0.78 electrons, and the two across it 0.91 each on average; B4's p orbital along the axis of Vzz holds 0.82 electrons, and the two across it 0.87 each on average. These counts move charge from anions to cations, so they compare only between sites with like neighbours, and to about 0.03 electron. In our tests an imbalance of under 0.2 electron followed the gradient poorly.", "At Ru, a coarser mesh of k-points may change the gradient by up to a quarter, or by 0.04 × 10²¹ V/m² where it is small.", "Where the asymmetry is near 1, Vzz's sign and axis say little."]}, "run_times": {"this_property": ["Our DFT code, r²SCAN single point with electric field gradients, 2 runs (36 atoms): 12 s (144 k-points) and 21 s (280 k-points) on 16 vCPUs (AMD EPYC).", "Our DFT code, r²SCAN single point (36 atoms, 240 k-points): 29 s on 16 vCPUs (AMD EPYC).", "Together these used 17 vCPU-minutes."]}}